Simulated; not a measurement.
{"formula": "Sr4O(SeO3)Se2", "space_group": "Pm", "property": "point defect", "of": {"defect": "Sr vacancy", "site": ["Sr", "2c", 0.7482, 0.2758, 0.4988]}, "method": {"name": "r²SCAN supercell at one k-point, searched from several starting structures in PBEsol, corrected for its size, and set against HSE06's band edges", "program": "VASP 6.6.1, with our DFT code for the band edges and the permittivity, and pydefect 0.10.1 for the correction"}, "notes": ["Two or more of the vacancy's holes can bond the anions around it in many ways, and the search began from few of those. In our tests on cations' vacancies a wider one lowered some states by over 1 eV, and changed the stable charges of 25 of 38, mostly by adding a positive one low in the gap. So at the charges that hold that many holes the energy may be too high, and a stable charge or a level may be missing or wrong.", "The remaining notes are on the crystal's structure and ground state.", "The gap in r²SCAN is typically 20 to 30% too narrow, by our tests."], "caution": "Some of these results are doubtful; see the notes after them.", "structure": {"cell": {"a": 4.202, "b": 9.215, "c": 6.625, "beta": 108.35}, "sites": [["Sr", "1a", 0, 0, 0], ["Sr", "1b", 0.0506, 0.5, 0.0975], ["Sr", "2c", 0.7482, 0.2758, 0.4988], ["O", "1a", 0.8819, 0, 0.5886], ["O", "1b", 0.6701, 0.5, 0.332], ["O", "2c", 0.1809, 0.1422, 0.3557], ["Se", "1a", 0.2561, 0, 0.5379], ["Se", "2c", 0.4516, 0.2586, 0.8931]], "relaxed_in": "r²SCAN", "starting_structure": "a calculated one from the Alexandria database"}, "values": {"host_band_gap_eV": 3.35, "stable_charges": [0, -2], "further_charges_may_be_stable": true, "transition_levels": [{"charges": "0/-2", "above_valence_band_eV": 1.34, "below_conduction_band_eV": 2.01}], "formation_energy_with_fermi_level_at_valence_band_top_eV": {"+2": 2.41, "0": 1.68, "-1": 3.22, "-2": 4.37}, "formation_energy_with_fermi_level_in_mid_gap_eV": 1.02, "growth_for_these_energies": {"favours_the_defect": "most", "chemical_potentials_from_elements_at_0_K_eV": {"Sr": -4.11}, "in_equilibrium_with": ["the phases into which the crystal would decompose, in its place", "solid SrO from the Materials Project", "solid SrSe from the Materials Project", "solid SrSeO₃ from the Materials Project"]}, "capture_of_a_carrier": {"charge_before": 0, "captures": "electron", "zero_phonon_line_eV": 1.81, "relaxation_energy_eV": 1.61, "mean_phonon_energy_meV": 39, "huang_rhys_factor": 41.7, "classical_barrier_to_nonradiative_capture_eV": 0.01, "emission_peak_if_radiative_eV": null, "emission_width_at_300_K_eV": null}}, "ground_state": {"method": "r²SCAN", "program": "our DFT code", "energy_above_hull_meV_per_atom": 116, "magnetic_order": "none"}, "notes_on_the_results": {"notes": ["Charges from +2 to −2 were calculated, in a supercell of 55 atoms whose images lie 11.3 Å apart. There, at one mean-value k-point, away from Γ, VASP relaxed 18 defect structures with PBEsol, and then, with r²SCAN, the best at each charge that the defect held. A relaxation stops, often at its first step in the second functional, once it is predicted to gain under 4 meV more in the first or 8 meV in the second, and that gain is counted. One that runs out of steps may have up to 50 meV left. The size correction (after Kumagai and Oba) uses a static permittivity of 11.5 to 14.8 by axis. Of three sites it is on the one that is lowest at a charge of 0, by 0.64 and 1.52 eV in PBEsol. Its other charges were started only there, and on another site its levels may differ.", "Aligned by the mean electrostatic potential, HSE06's valence-band top lies 0.34 eV below r²SCAN's, and its conduction-band bottom 0.14 eV above r²SCAN's, whose gap is 2.87 eV with the supercell's settings. Unless it is said below, a deep level stays put while those edges move, so its depth changes by that edge's shift.", "The level (0/−2) takes more than one electron at once (negative U), and there the charge −1 lies 0.20 eV higher. No positive state was found to be stable in the gap (though the crossing (+1/0) lies only 0.17 eV inside the valence band).", "At a charge of 0, one O atom nearby moves 1.4 Å away from the site, and then has 1 Se at 1.86 Å. At a charge of −2, its 4 nearest O (at first 2.32 to 2.63 Å away) move by up to 0.2 Å outwards and 0.1 Å inwards.", "These energies put the crystal 116 meV per atom above its competing phases of other formulas, so it is taken as level with them, which narrows the chemical potentials' range or fixes them.", "At a charge of 0 the defect can capture an electron from the conduction-band bottom, which frees 1.81 eV. The atoms then move, by 4.3 amu^½ Å in mass-weighted distance, and give 1.61 eV to phonons, so the emission peaks at 0.20 eV. Of that relaxation, 0.25 eV is the correction for the cell's size, mostly for the ions' polarisation beyond it. The motion and its forces are only those within the cell. By the forces that set off that motion, the phonons' mean energy is 39 meV, and so the Huang–Rhys factor is 42. That makes the band 0.59 eV wide at half its height in the cold, and 0.74 eV at 300 K. The two states' parabolas cross 0.01 eV up, which is the classical barrier to capture without light. Any error in HSE06's gap passes into these energies. This capture is at the level (0/−1), 1.54 eV above the valence-band top and 1.81 eV below the conduction-band bottom. That isn't among the levels above, since the state at a charge of −1 misses being stable by 0.20 eV where it comes nearest. In that state, with one unpaired electron and 92% of the atoms' spin on one O and one Se, its 4 nearest O (at first 2.32 to 2.63 Å away) move by up to 0.7 Å outwards. Stiff modes rule the phonons' mean energy, so the Huang–Rhys factor is a lower bound. By these energies so much of what the capture frees goes to phonons that it would hardly give light, so its peak and width are only for information. The electron is taken from its band's edge, though by this method it first traps itself in this crystal, by 0.39 eV, which would lower the zero-phonon line by as much. In our tests in GaN, this method's emission peaks were 0.15 to 0.9 eV too low.", "These numbers aren't settled, and are only for information. With the Fermi level at the valence-band top, the formation energy came out at 1.85 eV at a charge of +1.", "O₂ is taken as no richer than at 1000 K and 1 bar, and all else is at 0 K. With the Fermi level less than 1.17 eV below the conduction-band bottom its energy is below zero, so it would form until it had pushed the Fermi level back. No growth is in equilibrium with so unstable a crystal. Its own atoms' chemical potentials are on average 0.12 eV higher than those that are used, and one element's may be many times that, which would shift the formation energies, but not the levels.", "At a charge of +2, where it isn't stable, the last carriers may be the band's own, which only so small a cell holds near the defect. Only the nearest neighbours are listed, so longer bonds may be left out. HSE06 often makes so wide a gap too narrow, by a few tenths of an eV or, in the widest, by over 2 eV, so levels may lie further from one edge or both than is given, and one just inside the true gap may be missed. The edges' error also passes into the formation energies of charged states, and of those with a shallow or localised carrier."], "on_the_method": {"known_error": "This sort of defect wasn't checked systematically, but donors' levels deeper than 0.1 eV were 0.4 eV from measured ones on average, and anion vacancies' 0.6 eV; formation energies were 0.5 eV off for Schottky and Frenkel pairs, nearly all in halides, and a like calculation of neutral oxygen vacancies was 0.8 eV off."}}, "run_times": {"this_property": ["Our DFT code, r²SCAN single point (11 atoms, 40 k-points): 14 s on 4 vCPUs (AMD EPYC).", "Our DFT code, HSE06 single point with band energies (11 atoms, 40 k-points, bands at 4 k-points): 97 s on 16 vCPUs (AMD EPYC).", "Our DFT code, r²SCAN single point with band energies (11 atoms, 90 k-points, bands at 4 k-points): 19 s on 4 vCPUs (AMD EPYC).", "Our DFT code, r²SCAN DFPT Γ-point phonons, permittivity and Born charges with their ground state (11 atoms, 60 k-points, further k-points of its own for the field's response): 40 s on 16 vCPUs (AMD EPYC).", "pydefect, finite-size charge corrections, 18 runs: 1 to 2 s each on 4 vCPUs (AMD EPYC), summing to 34 s.", "Its runs, timed or not, include those on the perfect crystal, and any on an element, but not those behind its hull of competing phases."]}}